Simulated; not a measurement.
{"formula": "ZnB2S4O16", "space_group": "P2_1/c", "property": "spin–orbit splittings at the band edges", "method": {"name": "r²SCAN with spin–orbit coupling", "program": "dft", "known_error": "In our tests on 11 semiconductors with no atom heavier than tellurium, r²SCAN's split-off energies were typically 5% under the measured ones (in Carrier and Wei, arXiv:cond-mat/0403409), while its gaps are usually too narrow, and its spin splittings have had only one test against measurement (Sakano et al., arXiv:1205.3005)."}, "notes": ["The bands, and so the gap, were made self-consistent with spin–orbit coupling, with no atom moved.", "The crystal has an inversion, which with time reversal keeps every level twofold, so no band's spins are split.", "The remaining notes are on the crystal's structure and ground state.", "The gap in r²SCAN is typically 20 to 30% too narrow, by our tests."], "structure": {"cell": {"a": 7.872, "b": 8.128, "c": 9.633, "beta": 118.6}, "sites": [["Zn", "2a", 0, 0, 0], ["B", "4e", 0.2813, 0.0524, 0.6288], ["S", "4e", 0.0021, 0.6243, 0.1662], ["S", "4e", 0.4453, 0.1482, 0.1674], ["O", "4e", -0.0001, 0.1329, 0.186], ["O", "4e", 0.0622, 0.7285, 0.619], ["O", "4e", 0.1268, 0.021, 0.6724], ["O", "4e", 0.2023, 0.0741, 0.4566], ["O", "4e", 0.2868, 0.0326, 0.088], ["O", "4e", 0.3697, 0.2024, 0.7181], ["O", "4e", 0.4187, 0.5809, 0.1666], ["O", "4e", 0.4525, 0.6917, 0.415]], "relaxed_in": "r²SCAN", "starting_structure": "a calculated one from the Open Quantum Materials Database"}, "values": {"r²SCAN_gap_without_the_coupling_eV": 6.15, "r²SCAN_gap_with_the_coupling_eV": 6.15, "valence_top_at": "Γ", "conduction_bottom_at": "Γ", "valence_spin_splitting_meV": 0, "valence_spin_splitting_coefficient_α_eV_Å": 0, "conduction_spin_splitting_meV": 0, "conduction_spin_splitting_coefficient_α_eV_Å": 0}, "ground_state": {"method": "r²SCAN", "program": "dft", "energy_above_hull_meV_per_atom": 0, "magnetic_order": "none"}, "notes_on_the_results": {"notes": ["Without the coupling, neither edge is a threefold level that lies clear of the other bands, so no split-off energy is given."]}, "run_times": {"this_property": ["r²SCAN+SOC single point with band energies (46 atoms, 3×3×3 k-mesh, with a search for the band edges over many further k-points): 38 s on 16 vCPUs (AMD EPYC)."]}}